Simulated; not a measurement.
{"formula": "LaIr2Zn2", "space_group": "P4/mmm", "property": "relaxed structure and formation energy", "method": {"name": "r²SCAN", "program": "dft", "known_error": "On alloys and other crystals with few anions or none in our tests, it missed measured formation enthalpies by 0.05 eV per atom and volumes by 1.5% on average. Its competing phases and elements may have used any of our builds. Put on one zero, their energies agreed within 0.13 meV per atom in nine of ten, but about one magnetic run in fifty ended in another state."}, "notes": ["A learned potential took the relaxation's first steps, and DFT finished it. No distortion of lower symmetry was looked for, except any that an order of spins or orbitals brings, so the crystal may be unstable against one.", "The values with spin–orbit coupling rest on a further run, with no atom moved. All the others leave it out.", "The hull is built from a list of measured and predicted phases of these elements, in the same method. Most of those were relaxed by a learned potential and then loosely by DFT, which in a few left the potential's cell as it was.", "In our tests the cohesive energies of 22 transition metals missed by 0.4 eV per atom on average, and a compound carries its elements' errors in proportion.", "The states at the Fermi level are averaged over about 0.1 eV.", "The formation energy is relative to double hcp La, fcc Ir and hcp Zn.", "Our list of phases has no other structure of this formula, so none was compared."], "structure": {"cell": {"a": 4.098, "c": 5.63}, "sites": [["La", "1a", 0, 0, 0], ["Ir", "2h", 0.5, 0.5, 0.2246], ["Zn", "2e", 0, 0.5, 0.5]], "relaxed_in": "r²SCAN", "before_relaxation": {"source": "a calculated one from the Alexandria database", "space_group": "P4/mmm", "cell": {"a": 4.116, "c": 5.712}, "sites": [["La", "1a", 0, 0, 0], ["Ir", "2h", 0.5, 0.5, 0.2223], ["Zn", "2e", 0, 0.5, 0.5]]}}, "values": {"formation_energy_eV_per_atom": -0.571, "energy_above_hull_meV_per_atom": 40, "cohesive_energy_eV_per_atom": 4.8, "band_gap_eV": 0.0, "states_at_fermi_level_per_eV_per_atom": 0.46, "unenhanced_sommerfeld_coefficient_mJ_per_K2_per_mol_of_atoms": 1.09, "density_g_per_cm3": 11.48, "volume_Å3_per_atom": 18.91, "magnetic_order": "none", "formation_energy_with_spin_orbit_eV_per_atom": -0.565, "band_gap_with_spin_orbit_eV": 0.0, "states_at_fermi_level_with_spin_orbit_per_eV_per_atom": 0.53, "dimensions_of_bonding": 3, "is_polar": false, "nearest_neighbours_Å": {"Ir–Ir": 2.53, "Ir–Zn": 2.57, "La–Ir": 3.16}, "neighbours": {"La": "8 Ir at 3.16 Å and 8 Zn at 3.48 Å", "Ir": "2 Ir at 2.53 and 3.10 Å, 4 Zn at 2.57 Å and 4 La at 3.16 Å", "Zn": "4 Ir at 2.57 Å, 4 Zn at 2.90 Å and 4 La at 3.48 Å"}, "lowest_mixture_of_other_formulas": [{"formula": "LaIr2Zn3", "space_group": "P6/mmm", "share_of_atoms": 0.8, "formation_energy_eV_per_atom": -0.569, "structure_is_from": "Alexandria"}, {"formula": "LaIr2", "space_group": "Fd-3m", "share_of_atoms": 0.2, "formation_energy_eV_per_atom": -0.781, "structure_is_from": "the Materials Project"}], "energy_above_that_mixture_meV_per_atom": 40}, "notes_on_the_results": {"notes": ["The relaxed crystal is itself among the listed phases, one from Alexandria.", "No lower state came from starting with parallel or opposed spins."]}, "run_times": {"relaxation_and_ground_state": ["The learned potential PET-MAD, first guess at the structure, which DFT may not use (5 atoms): 17 s on 4 vCPUs (AMD EPYC).", "r²SCAN single point, 12 runs: from 5 s (5 atoms, 360 k-points, light settings) to 19 s (10 atoms, 180 k-points, spin-polarised, light settings) on 4 vCPUs, summing to 1.9 min.", "r²SCAN relaxation, 2 runs (5 atoms): 8 s (392 k-points, 6 steps) and 17 s (864 k-points, 5 steps) on 4 vCPUs.", "r²SCAN single point with band energies (5 atoms, 490 k-points, bands at 205 k-points): 17 s on 4 vCPUs (Intel Xeon Platinum 8259CL).", "r²SCAN single point with density of states (5 atoms, 245 k-points, 1,960-point k-mesh for the density of states): 5 s on 4 vCPUs (Intel Xeon 6975P-C).", "r²SCAN+SOC single point with density of states (5 atoms, 245 k-points, 1,960-point k-mesh for the density of states): 27 s on 4 vCPUs (Intel Xeon 6975P-C).", "Together these used 14 vCPU-minutes."]}}